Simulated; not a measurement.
{"formula": "CsKSn2O3", "space_group": "R-3m", "property": "refractive index and optical absorption", "method": {"name": "r²SCAN+rVV10 by independent particles, moved to HSE06's gap, without excitons, local fields, phonons or spin–orbit coupling", "program": "dft", "known_error": "In our tests on 54 crystals with direct gaps over 1.2 eV, it missed the refractive index measured below the gap by 3% on average, while Abbe numbers were about a quarter too high, and absorption near the edge was often only half the measured."}, "notes": ["The onsets share the error of HSE06's gap. In our tests on 31 oxides and halides of Zn, Cd, Ga, In, Ge, Sn or Sb, HSE06's gap was nearly always narrower than the measured one, by 0.55 eV on average.", "The remaining notes are on the crystal's structure and ground state.", "The gap in r²SCAN+rVV10 is typically 20 to 30% too narrow, by our tests."], "caution": "Some of these results are doubtful; see the notes after them.", "values": {"refractive_index_at_long_wavelengths": 2.1, "electronic_permittivity": 4.42, "refractive_index_at_589_nm": 2.31, "refractive_index_at_589_nm_by_polarisation": {"across c": 2.38, "along c": 2.19}, "birefringence_at_long_wavelengths": 0.106, "birefringence_at_589_nm": 0.189, "abbe_number": null, "onset_of_direct_absorption_at_1_per_μm_eV": 1.76, "onset_above_band_gap_eV": 0.02, "onset_of_direct_absorption_at_10_per_μm_eV": 3.15, "direct_absorption_at_589_nm_per_μm": 4.4, "efficiency_of_an_ideal_solar_cell_0.5_μm_thick_by_direct_absorption_percent": 27.1}, "structure": {"cell": {"a": 6.036, "c": 15.685}, "sites": [["Cs", "3a", 0, 0, 0], ["K", "3b", 0, 0, 0.5], ["Sn", "6c", 0, 0, 0.2342], ["O", "9d", 0.5, 0, 0.5]], "relaxed_in": "r²SCAN+rVV10", "starting_structure": "a calculated one, made by putting other elements into a structure from the Materials Project or the Crystallography Open Database and relaxing it with the learned potential PET-OMat"}, "ground_state": {"method": "r²SCAN+rVV10", "program": "dft", "energy_above_hull_meV_per_atom": 21, "magnetic_order": "none"}, "notes_on_the_results": {"notes": ["Every transition is moved up by 0.42 eV, which makes the least direct gap 1.74 eV, as in HSE06. That is also its band gap.", "The transition across r²SCAN+rVV10's least direct gap, at Γ, is allowed: its Kane energy 2|p|²/m is 4.59 eV, as a mean over polarisations (6.9 across c and 0.00 along c). That is summed over the 2 transitions within about 0.03 eV of the lowest.", "Some polarisation reaches 1 per μm at 1.75 eV, and at 2.51 eV all of them do, a spread of 0.76 eV. By axis, it is first reached at 1.75 eV across c and 2.51 eV along c.", "Up to 9 eV, the mean ε₂, smoothed by 0.1 eV, has peaks of 5.3 at 4.4 eV and 2.4 at 7.6 eV.", "Light of 589 nm lies above the direct gap, so the index there is the real part of a complex one, which we haven't tested and which can change fast with the wavelength. The mean index doesn't rise from 656 nm to 486, where it is 2.35 and 2.29, so it has no Abbe number.", "Sunlight (AM1.5G) offers 21.4 mA/cm² above the band gap of 1.74 eV, of which a film 500 nm thick on a mirror, with no reflection at its front, absorbs 20.4. With only the radiative loss of a perfect absorber with that gap, a film's efficiency would be 27.1%.", "Spin–orbit coupling, which is left out, narrows the least direct gap by 0.09 eV, and may move the onsets by as much."]}, "run_times": {"this_property": ["HSE06 single point (7 atoms, 108 k-points): 8 s on 16 vCPUs (Intel Xeon).", "r²SCAN+rVV10 single point with independent-particle optics (7 atoms, 100 k-points, 64 bands, k·p interpolation between the k-points): 27 s on 4 vCPUs (Intel Xeon).", "r²SCAN+rVV10 single point with independent-particle optics (7 atoms, 100 k-points, 1 k-point for the optics, 11 empty bands): 19 s on 4 vCPUs (Intel Xeon).", "Together these used 5.2 vCPU-minutes."]}}